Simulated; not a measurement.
{"material": "amorphous Sn₇₀Ge₃₀ oxide", "nominal_atomic_percent": {"Ge": 10.0, "O": 66.67, "Sn": 23.33}, "how_its_cells_were_made": "The learned potential PET-MAD-S 1.6 cooled 6 melts of about 100 atoms (starting temperature 3400 to 3600 K) at 75 to 80 K/ps, with its pressure corrected to DFT's, to 45% of their starting temperature, and then to 300 K in a few ps. VASP, in r²SCAN+rVV10 without spin, then relaxed each glass's atoms and volume at 0 K. Springs kept the hot anions from pairing. So fast a quench leaves more disorder than a real glass has, and the composition may really crystallise or unmix.", "cell": "Number 2 of 6. One cell's values scatter about the glass's.", "atoms_in_the_cell": {"Ge": 10, "O": 66, "Sn": 23}, "structure": {"method": "A learned potential's quench, last relaxed in r²SCAN+rVV10 by our DFT code.", "cubic_cell_side_angstrom": 10.925, "positions_angstrom": {"Ge": [[9.84, 2.47, 6.45], [3.18, 2.73, 2.59], [0.34, 0.87, 0.06], [0.28, 10.01, 8.61], [7.19, 2.06, 3.52], [1.0, 5.07, 3.15], [6.9, 0.39, 9.9], [10.41, 7.8, 6.57], [5.1, 6.09, 1.42], [9.74, 7.21, 0.34]], "O": [[1.52, 4.2, 4.61], [1.28, 10.87, 1.22], [3.56, 6.72, 1.89], [7.19, 10.21, 5.19], [5.28, 4.42, 1.92], [2.45, 4.27, 2.18], [6.9, 1.67, 8.36], [1.03, 4.99, 7.72], [3.91, 8.75, 7.68], [6.56, 6.93, 1.66], [10.24, 5.83, 10.45], [6.05, 9.57, 2.74], [3.67, 1.84, 1.14], [4.4, 5.73, 10.63], [1.54, 1.69, 10.0], [3.05, 3.65, 9.27], [4.24, 2.79, 3.97], [10.25, 0.05, 9.79], [6.27, 5.42, 5.71], [0.9, 6.25, 1.79], [10.23, 8.8, 5.07], [8.64, 1.08, 3.41], [8.65, 6.66, 8.59], [10.56, 4.07, 2.5], [1.67, 9.63, 9.6], [5.41, 3.13, 10.24], [8.08, 4.26, 0.08], [7.75, 3.46, 2.68], [6.81, 4.75, 8.54], [9.05, 9.33, 2.87], [9.93, 3.06, 4.84], [1.73, 1.84, 3.17], [3.62, 5.6, 5.62], [9.45, 6.42, 6.03], [1.05, 10.5, 7.14], [0.5, 6.46, 4.22], [6.96, 10.26, 0.5], [8.7, 3.64, 7.22], [2.87, 10.17, 5.15], [8.43, 8.26, 10.76], [2.24, 7.29, 10.35], [10.85, 8.5, 0.8], [6.72, 7.56, 7.08], [6.58, 2.25, 5.17], [6.1, 1.51, 2.19], [1.19, 7.47, 6.67], [0.0, 0.3, 4.06], [7.29, 10.18, 8.55], [5.85, 8.03, 9.98], [5.13, 0.48, 10.32], [3.87, 10.82, 2.97], [4.74, 3.34, 7.21], [4.79, 8.01, 4.73], [3.5, 1.06, 8.23], [4.24, 6.3, 8.15], [9.97, 8.87, 7.95], [8.96, 0.86, 6.33], [5.0, 0.05, 6.22], [1.54, 8.87, 2.8], [9.17, 6.95, 2.02], [10.02, 3.13, 9.6], [7.73, 1.77, 10.67], [1.16, 4.18, 10.79], [10.35, 1.96, 1.14], [0.39, 2.24, 7.31], [3.81, 9.31, 0.41]], "Sn": [[10.12, 4.09, 0.49], [7.48, 8.19, 8.9], [8.02, 3.23, 9.16], [2.4, 5.61, 0.55], [7.53, 8.64, 1.68], [4.83, 4.52, 8.85], [4.99, 9.91, 4.48], [6.87, 0.68, 6.64], [10.51, 2.13, 3.21], [3.66, 1.87, 10.0], [10.67, 7.93, 3.04], [6.6, 3.22, 1.01], [1.88, 10.73, 3.5], [4.94, 3.93, 5.41], [5.06, 10.72, 1.33], [9.11, 10.42, 4.61], [1.03, 3.39, 8.83], [7.87, 5.72, 7.01], [1.6, 5.64, 5.99], [3.99, 7.88, 9.53], [3.05, 10.49, 7.13], [1.84, 8.99, 0.62], [4.89, 7.07, 6.4]]}}, "density": {"method": "The volume that VASP's r²SCAN+rVV10 gave after the learned potential's quench.", "known_error": "It was 4% from the measured density (root mean square) in 45 oxide glasses and dense films.", "g_per_cm3": 5.75}, "thermal_conductivity": {"method": "Calculated by the harmonic theory of Allen and Feldman, in r²SCAN+rVV10 without spin, by our plane-wave PAW DFT code. That relaxed the cell's atoms again at its volume, to 0.003 eV/Å, and found its force constants by perturbation theory, at 500 eV and Γ. They were interpolated to 4×4×4 wavevectors, with the long-ranged forces of the Born charges. A mode's diffusivity sums its couplings to the others by the heat flux, and we gave that sum's delta function a Gaussian's standard deviation of 1.1 meV, which is four spacings of the lower half of the modes. The modes have Bose–Einstein statistics, and the structure is frozen at every temperature. Anharmonicity, the long free paths of sound waves, any electrons' heat and a film's interfaces are left out.", "known_error": "It usually reads low, and it failed its check on films. For about 55 bulk oxide glasses at room temperature, it gave a median 0.8 of the measured value, and 0.65 to 1.1 for eight in ten. About a quarter of those were measured as diffusivities, which we multiplied by our own heat capacities. For 19 oxide and nitride films the median was 0.8 too, but that range was 0.5 to 1.6, and it predicted the changes between one laboratory's films no better than assuming none. In–Zn and In–Ga–Zn oxides read 0.45 to 0.75, and no oxide of Hf or Zr could be checked. Other temperatures are nearly unchecked, and the cold values can be much lower still, as Si₃N₄'s was at 100 K.", "at_300_k_w_per_m_k": 0.665, "along_x_y_and_z_at_300_k_w_per_m_k": [0.667, 0.664, 0.665], "by_temperature_w_per_m_k": {"100 K": 0.374, "150 K": 0.492, "200 K": 0.571, "250 K": 0.626, "300 K": 0.665, "400 K": 0.715, "500 K": 0.743, "600 K": 0.759}}, "dielectric_response": {"method": "Perturbation theory in r²SCAN+rVV10 by our DFT code, on a shifted 2×2×2 mesh, with the ions' part from the harmonic modes at Γ. One soft mode can dominate that part in a cell.", "known_error": "These weren't themselves checked against measurements. In 356 oxide cells both constants were a median 2% above those of a method in VASP, whose static constant erred by about 25% against measured oxides. That one was 1.6 to 1.8 times too high for five of nine films with much La or Zr, and only 0.4 to 0.6 of the four highest measured constants, those of Nb₂O₅, SrTa₂O₆, LaLuO₃ and a bismuth borate.", "electronic_dielectric_constant": 3.87, "static_dielectric_constant": 12.3, "mean_born_charges_e": {"Ge": 3.46, "O": -1.96, "Sn": 4.1}}, "run_times": ["r²SCAN+rVV10 relaxation, perturbation theory with a field and Allen–Feldman sums in our DFT code (99 atoms): 615 s on 16 vCPUs (AMD EPYC)."]}